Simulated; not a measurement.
{"formula": "UPdSb2", "space_group": "P4/nmm", "property": "magnetic ground state among collinear orders", "method": {"name": "r²SCAN", "program": "dft", "known_error": "On compounds of Ce, Yb and the actinides in our tests, it told rightly whether a magnet has a net moment or is an antiferromagnet in 29 of 41, and gave moments to 30 of 43 that have no magnetic order."}, "notes": ["The moments are spins alone, and a site's is that within a sphere whose radius is about 0.4 of its atom's shortest bond.", "A label such as Sb2 counts that element's sites, in the structure's order.", "The values with spin–orbit coupling rest on a further run, with no atom moved and the spins started along c. All the others leave it out.", "A partly filled 5f shell has several states in r²SCAN, and a calculation can end in one that is up to 0.1 eV per atom above the lowest, with another gap and another ranking of the magnetic orders. In our tests, r²SCAN's volumes for metals with moments on uranium ran from 4% too small to 7% too large.", "The moments on uranium are the spins alone, without the orbital moment, which opposes the spin and is usually as large or larger. The real moments on uranium, and their order, may be quite different, and in many such metals they vanish.", "The fillings of the 5f orbitals in these states weren't compared, so some of the difference between them may not be a coupling of the spins.", "DFT can miss strong correlation in the 5f bands of uranium, so the real states at the Fermi level may be quite different.", "r²SCAN can give a metal moments that are too large, or that the real one lacks, and can choose the wrong order."], "caution": "Some of these results are doubtful; see the notes after them.", "structure": {"origin_choice": 2, "cell": {"a": 4.398, "c": 9.807}, "sites": [["U", "2c", 0.25, 0.25, 0.2477], ["Pd", "2a", 0.75, 0.25, 0], ["Sb", "2b", 0.75, 0.25, 0.5], ["Sb", "2c", 0.25, 0.25, 0.834]], "relaxed_in": "r²SCAN", "starting_structure": "a calculated one from the Materials Project"}, "values": {"magnetic_order": "antiferromagnetic", "kind_of_order_is_decided_in_this_method": true, "net_moment_μB_per_formula_unit": 0.0, "site_moments_μB": {"U": [2.47, -2.47], "Sb2": [0.06, -0.06]}, "with_spin_orbit": {"sizes_of_spin_moments_μB": {"U": 2.27}}, "without_it_on_the_same_k_points": {"sizes_of_spin_moments_μB": {"U": 2.47}}, "list_of_orders_from_another_structure_or_filling": [{"order": "spins opposed in half of the U–U pairs at 4.34 Å, half at 5.83 Å and half at 5.98 Å", "energy_meV_per_magnetic_atom": -114}, {"order": "spins opposed in all of the U–U pairs at 4.34 Å, half at 5.83 Å and half at 5.98 Å", "energy_meV_per_magnetic_atom": -26}, {"order": "spins opposed in none of the U–U pairs at 4.34 Å, none at 5.83 Å and all at 5.98 Å", "energy_meV_per_magnetic_atom": -16.9}, {"order": "the ground state's order (spins opposed in none of the U–U pairs at 4.34 Å, all at 5.83 Å and all at 5.98 Å)", "energy_meV_per_magnetic_atom": -1.6}, {"order": "parallel spins", "energy_meV_per_magnetic_atom": 0}]}, "measured": ["The measured magnetic order is antiferromagnetic (quoted by Torikachvili et al., arXiv:1105.4277, 2011).", "A real order can be non-collinear, or repeat over a longer distance than any of the few arrangements that are calculated."], "ground_state": {"method": "r²SCAN", "program": "dft", "energy_above_hull_meV_per_atom": 0}, "notes_on_the_results": {"notes": ["By their coarse meshes of k-points, the list's energies can be several meV off.", "The runs in the list of orders had another structure, spin state or filling of the orbitals than the ground state, so their energies don't measure the coupling of its spins.", "Spins are parallel out to 4.40 Å, and opposed in all of the U–U pairs at 5.77 Å and in all at 5.84 Å. The spins form alternating (001) layers, 4.9 Å apart.", "This is the lowest state found from seven collinear starts. The list's distances and energies, per U, are from rougher runs with fewer k-points, on the structure to which parallel spins first relaxed. With the two compared states relaxed and with the full k-points, this state lies 49 meV per U below parallel spins. The order that is lowest in the list ends 22 meV per U above this one. The list leaves out further states, from +14.0 up.", "Parallel spins gain 116 meV per U by a distortion that changes the crystal's symmetry, to which an opposed order led, and the comparison allows for that. Much of that gain may come from another filling of the f orbitals, and not from the atoms' moves.", "A distortion to a lower symmetry strains the crystal by up to 1.1% and shifts atoms by up to 0.05 Å, which is averaged out in the structure that is given.", "Spin–orbit coupling takes the ground state's density of states at the Fermi level from 0.57 to 0.41 per eV per atom. So large a change may come from a sharp peak, and is then unreliable."]}}